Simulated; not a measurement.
{"formula": "In3SeBr7", "space_group": "P3m1", "property": "orbital make-up of the electronic states", "method": {"name": "r²SCAN+rVV10, with Löwdin's projections of the states", "program": "our DFT code", "known_error": "In our tests on 61 crystals, our DFT code and VASP agreed within 0.05 eV on a centre and 1 point on a share nine times in ten, but another choice of orbitals often changes a share by 10 to 60% of itself, and typically moves a centre by 0.1 eV, or by 0.3 for an early metal's d and 0.7 for a metal's p."}, "notes": ["Our DFT code projects the states on free atoms' orbitals, made orthogonal by Löwdin's method, and our own script averages over energy, so counts and shares are approximate.", "A shell's centre is the mean energy of the middle 80% of its filled states, over all its element's atoms, and its marks are the means around their 10% and 90% points. Its count includes its share of the bonds, so a formally empty shell has one too.", "Energies are from the valence-band top, and states are counted down to −17 eV. A shell may have gaps between its marks, so its centre is a mean and needn't be a level. Weight in a distant band can pull a mark far out, and the centre too.", "The shares of the highest filled and the lowest empty state are means over any states that are degenerate with them. Those within 0.3 eV can differ, since a flatter band nearby can outweigh that state.", "The rest of the states lies in shells that aren't named, such as most elements' outer s, or in no orbital, as between the atoms.", "These states are calculated without spin–orbit coupling, which would split Br 4p, In 5p and Se 4p.", "The remaining notes are on the crystal's structure and ground state.", "The gap of a halide in r²SCAN+rVV10 is typically 25 to 35% too narrow, by our tests."], "values": {"filled_shells": {"In 5s": {"electrons_per_atom": 0.9, "centre_eV": -5.35, "lower_mark_eV": -11.9, "upper_mark_eV": -3.8}, "In 5p": {"electrons_per_atom": 1.5, "centre_eV": null, "lower_mark_eV": null, "upper_mark_eV": -1.5}, "Se 4p": {"electrons_per_atom": 4.4, "centre_eV": -1.16, "lower_mark_eV": -4.1, "upper_mark_eV": -0.1}, "Br 4p": {"electrons_per_atom": 5.3, "centre_eV": -1.63, "lower_mark_eV": -3.9, "upper_mark_eV": -0.4}}, "shares_within_0.3_eV_of_the_valence_band_top_percent": {"Br 4p": 62, "Se 4p": 33, "In 5p": 2, "the rest": 2}, "shares_within_0.3_eV_of_the_conduction_band_bottom_percent": {"In 5s": 49, "Br 4p": 31, "Se 4p": 10, "In 5p": 3, "the rest": 7}, "shares_of_the_highest_filled_state_percent": {"Br 4p": 52, "Se 4p": 44, "In 5p": 2, "the rest": 2}, "shares_of_the_lowest_empty_state_percent": {"In 5s": 52, "Br 4p": 23, "Se 4p": 11, "In 5p": 2, "the rest": 12}}, "structure": {"cell": {"a": 7.76, "c": 6.272}, "sites": [["In", "3d", 0.1585, 0.8415, 0], ["Se", "1a", 0, 0, 0.2465], ["Br", "1b", "1/3", "2/3", 0.746], ["Br", "3d", 0.4974, 0.5026, 0.2299], ["Br", "3d", 0.8348, 0.1652, 0.7393]], "relaxed_in": "r²SCAN+rVV10", "starting_structure": "a calculated one, made by putting other elements into a structure from the Materials Project or the Crystallography Open Database and relaxing it with the learned potential PET-OMat"}, "ground_state": {"method": "r²SCAN+rVV10", "program": "our DFT code", "energy_above_hull_meV_per_atom": 14, "magnetic_order": "none"}, "notes_on_the_results": {"notes": ["Part of In 5p lies far down, among the s bands, which pull its lower mark down to −14.3 eV, and can pull its centre too, which comes out at −5.91 eV, so neither is given as a value."]}, "run_times": {"this_property": ["Our DFT code, r²SCAN+rVV10 single point with density of states (11 atoms, 4×4×4 k-mesh, 9×9×9 k-mesh for the density of states): 16 s on 16 vCPUs (AMD EPYC)."]}}